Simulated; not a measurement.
{"formula": "Zr2Al5Si", "space_group": "Pbam", "property": "Bader charges", "method": {"name": "r²SCAN, with Bader's analysis of the density", "program": "our DFT code", "known_error": "In our tests on over 100 crystals, our DFT code's and VASP's mean charges of an element differed by 0.01 e in the median, and by about 0.3 e at most, in perchlorates, where our DFT code's match a calculation with all the electrons."}, "notes": ["Sites are numbered by element in the order of the structure's list, and are given only where an element's atoms differ by 0.05 e or more.", "A Bader charge is not an oxidation state: in a salt it's usually smaller, and in an alloy it also counts how the atoms share the space.", "Our own script averages the atoms' charges, and gives any maximum of the density on a bond between two like atoms of a non-metal or metalloid to those atoms.", "Electrons between the atoms, as in an electride, count as an atom's unless the density has a maximum there."], "values": {"mean_charges_e": {"Zr": 0.93, "Al": -0.09, "Si": -1.42}, "charges_of_unlike_sites_e": {"Al1": -0.03, "Al2": -0.08, "Al3": -0.13}, "mean_basin_volumes_Å3": {"Zr": 15.8, "Al": 16.2, "Si": 21.9}}, "structure": {"cell": {"a": 5.8, "b": 11.584, "c": 3.997}, "sites": [["Zr", "4g", 0.2302, 0.3803, 0], ["Al", "2b", 0, 0, 0.5], ["Al", "4g", 0.2337, 0.1286, 0], ["Al", "4h", 0.0147, 0.7506, 0.5], ["Si", "2d", 0, 0.5, 0.5]], "relaxed_in": "r²SCAN", "starting_structure": "a calculated one from the Alexandria database"}, "ground_state": {"method": "r²SCAN", "program": "our DFT code", "energy_above_hull_meV_per_atom": 93, "magnetic_order": "none"}, "run_times": {"this_property": ["Our DFT code, r²SCAN single point with Bader charges (16 atoms, 324 k-points): 19 s on 16 vCPUs (Intel Xeon)."]}}